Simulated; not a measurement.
{"formula": "Ca2Cu3AlSi4", "space_group": "P-4m2", "property": "plasma frequency and Fermi velocity", "method": {"name": "r²SCAN", "program": "The DFT code and BoltzTraP2 26.3.1", "known_error": "In our tests on 28 metals, its plasma frequencies missed the measured ones by 13% in the median and were mostly too high, most of all in the magnets Fe and FeSn, at 1.7 and 2.6 times the measured."}, "notes": ["BoltzTraP2 interpolated the bands from 780 irreducible k-points. The sums over the Fermi surface are at 300 K, without spin–orbit coupling. The plasma frequency is Drude's, unscreened. All electrons are taken to have one mean free path λ, which isn't calculated. Correlations that make electrons heavier are left out."], "values": {"plasma_frequency_eV": 4.84, "rms_fermi_velocity_1e5_m_per_s": 8.41, "resistivity_times_mean_free_path_1e-16_ohm_m2": 18.3, "lowest_plasma_frequency_eV": 2.08, "highest_plasma_frequency_eV": 5.75, "resistivity_times_mean_free_path_along_best_axis_1e-16_ohm_m2": 13.1, "resistivity_times_mean_free_path_along_worst_axis_1e-16_ohm_m2": 85.3}, "structure": {"cell": {"a": 3.949, "c": 10.561}, "sites": [["Ca", "2g", 0, 0.5, 0.2564], ["Cu", "1a", 0, 0, 0], ["Cu", "2g", 0, 0.5, 0.6318], ["Al", "1b", 0.5, 0.5, 0], ["Si", "1c", 0.5, 0.5, 0.5], ["Si", "1d", 0, 0, 0.5], ["Si", "2g", 0, 0.5, 0.8563]], "relaxed_in": "r²SCAN", "starting_structure": "a calculated one from the Alexandria database"}, "ground_state": {"method": "r²SCAN", "program": "dft", "energy_above_hull_meV_per_atom": 10, "magnetic_order": "none"}, "notes_on_the_results": {"notes": ["The plasma frequency is 5.75 eV in the ab plane and 2.08 along c, with a root mean square of 4.84. On their own k-mesh, these sums have 0.21 states per eV and atom at the Fermi level.", "The resistivity times λ is 13.1 × 10⁻¹⁶ Ω m² in the ab plane and 85.3 along c, with a harmonic mean of 18.3."]}, "run_times": {"this_property": ["r²SCAN single point with band energies (10 atoms, 294 k-points, bands at 56 k-points): 21 s on 4 vCPUs (AMD EPYC).", "r²SCAN single point with band energies, 6 runs (10 atoms, 294 k-points): from 11 s (bands at 140 k-points) to 22 s (bands at 780 k-points) on 16 vCPUs (AMD EPYC), summing to 1.8 min.", "BoltzTraP2, band interpolation and Boltzmann transport, 4 runs (10 atoms, 5 bands): from 5 s (56 irreducible k-points) to 10 s (780 irreducible k-points) on 4 vCPUs (AMD EPYC), summing to 29 s.", "Together these used 31 vCPU-minutes."]}}